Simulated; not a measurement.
{"formula": "Al2W3O12", "space_group": "Pbcn", "property": "band gap under pressure", "method": {"name": "r²SCAN, from cells of slightly less and more volume with the shape and atoms relaxed, at 0 K", "program": "dft", "known_error": "In our tests of r²SCAN on nine mostly stiff crystals without moments, the gap's dE/d ln V was on average 1.0 eV from the measured one and its dE/dP 7 meV per GPa, though a soft crystal's error per GPa can be many times that."}, "notes": ["The slopes leave out spin–orbit coupling, which can change them.", "The remaining notes are on the crystal's structure and ground state.", "In a wide-gap oxide of Ti, V, Nb, Ta, Mo or W, the gap in r²SCAN is typically 0 to 15% below the measured edge of absorption, by our tests."], "caution": "Some of these results are doubtful; see the notes after them.", "values": {"gap_slope_with_pressure_meV_per_GPa": 30.3, "gap_slope_with_log_volume_eV": -1.6, "least_direct_gap_slope_with_log_volume_eV": null, "hydrostatic_bulk_modulus_GPa": 52.8}, "structure": {"cell": {"a": 12.607, "b": 9.075, "c": 9.158}, "sites": [["Al", "8d", 0.1195, 0.2502, 0.0346], ["W", "4c", 0, 0.5239, 0.25], ["W", "8d", 0.1448, 0.1029, 0.3805], ["O", "8d", 0.0208, 0.1815, 0.4263], ["O", "8d", 0.0642, 0.3652, 0.8818], ["O", "8d", 0.0961, 0.4099, 0.1651], ["O", "8d", 0.1394, 0.0902, 0.9076], ["O", "8d", 0.1703, 0.1369, 0.193], ["O", "8d", 0.2444, 0.1818, 0.4922]], "relaxed_in": "r²SCAN", "starting_structure": "a calculated one from the Materials Project"}, "ground_state": {"method": "r²SCAN", "program": "dft", "energy_above_hull_meV_per_atom": 12, "band_gap_eV": 5.03, "band_gap_with_spin_orbit_eV": 4.98, "magnetic_order": "none"}, "notes_on_the_results": {"notes": ["With 2% less and more volume (steps of 0.02 in ln V), and the shape and atoms relaxed, the pressure changes by +1.00 and −1.12 GPa, which is a bulk modulus of 52.8 GPa. Each 1% of volume changes a by 0.53%, b by 0.22% and c by 0.26%.", "The r²SCAN gap changes by +28 meV when squeezed and by −36 meV when stretched, so dE/d ln V is −1.60 eV and dE/dP is 30.3 meV per GPa.", "The least direct gap changes by +23 meV when squeezed and by −43 meV when stretched. Those make no single slope. The squeezed side alone gives a dE/d ln V of −1.15 eV and the stretched side −2.17, and neither counts as a result.", "The remaining notes are on the crystal's structure and ground state.", "The crystal's relaxation began in space group P2_1 with 68 atoms in the primitive cell, and ended within 0.03 Å of the higher symmetry of space group Pbcn."]}, "run_times": {"this_property": ["r²SCAN relaxation in a fixed cell, 7 runs (68 atoms, 36 k-points): from 45 s (1 step) to 2.7 min (5 steps) on 16 vCPUs (AMD EPYC), summing to 12 min.", "r²SCAN single point with band energies, 3 runs (68 atoms, bands at 37 k-points): from 49 s to 82 s (both of those: 8 k-points) on 16 vCPUs, summing to 3.0 min.", "Together these used 3.9 vCPU-hours."]}}